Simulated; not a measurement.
{"step": "Al(CH3)2Cl* → Al(CH3)2* + Cl*", "face": "D0₂₃-ZrAl₃(110)", "about": "Part of a network of reactions for the thermal atomic layer deposition of ZrAl3 on itself. The slab was cut from the crystal at rev-vdW-DF2's lattice (a = 4.007, c = 17.296 Å), and is 8.6 Å thick, with its lowest 57% of atoms held and Al outermost. In rev-vdW-DF2 it had the lowest surface energy of 26 endings of 5 low-index faces that aren't polar, each in its smallest cell, at chemical potentials midway between those of the film's equilibria with its two neighbouring solids. In rev-vdW-DF2's tests of this slab with Cl, CO and an adatom, a finer k-mesh than the energies' moved an energy of adsorption by up to 0.03 eV (1.9%), a wider cell (where the site was the same) by 0.01 eV (0.7%), and more held layers by 0.05 eV (3.6%), where the percentages are of those energies' mean size. The film is taken to be this form of the crystal, though it may grow in another, or be amorphous.", "method": "Plane-wave PAW DFT in our DFT code. rev-vdW-DF2 made the structures and vibrations, from starts that learned potentials proposed, and r²SCAN+rVV10, optB88-vdW and RPBE are single points on those structures. optB88-vdW is close kin to rev-vdW-DF2, so their agreement shows little, and RPBE has no dispersion, so it binds large fragments too weakly. A star marks what is adsorbed. Each fragment is alone in its cell on a clean face, where a film that grows is crowded and rough. Energies are electronic, with no zero-point energy unless they say so. The slab is Al66Zr18, with its lowest 48 atoms held, in a cell of 1.47 nm² by 25 Å, with a dipole correction. Its k-mesh is 2×2 shifted for structures and 3×3 shifted for energies, which are extrapolated from a Gaussian smearing of 0.2 eV. Each energy had a search for lower electronic states. rev-vdW-DF2's also tested for a magnet, and the other methods have spin only where it found one. Wavenumbers are with the slab held still, so by the reduced mass the stretch of a bond to one of its atoms is too low, by up to about half where that atom is much the lighter. Reactants and products are each at their lowest found, and apart, from runs that aren't among those timed here. For a metal complex that any cycle doses, a whole silane, H2, O2, O3 and N2O, that is only among the forms in which it lands from the gas. Free molecules and solids were relaxed in rev-vdW-DF2 too, in cells and meshes of their own, and each method has one cutoff for them and the slab. Atoms count as bonded within 1.22 times the sum of their covalent radii plus 0.1 Å, and hollows of different stacking aren't told apart.", "search": "The learned potential PET-MAD began 18 scans and 40 guesses with the bonds half made, and refined the lowest, which it also tried at 24 other places. Another learned potential climbed from 32 copies of the lowest tops. DFT tried 4 of the lowest paths, and a lower one may exist. Moves between sites and conformers are taken to be faster than the step. One calculator jumped between all these structures, which is the likely cause of any warning on its trajectory's energy.", "known_errors": ["Against 15 barriers of small molecules on Ru, Rh, Ir and NiAl, derived from measurements (three are those of functionals that match molecular beams, one of them RPBE), the mean absolute error was 0.41 eV (46% of the mean size) in rev-vdW-DF2, 0.50 (55%) in r²SCAN+rVV10, 0.35 (39%) in optB88-vdW and 0.16 (18%) in RPBE. On average rev-vdW-DF2 put the 7 from the gas 0.56 eV (77%) too low, the 5 splittings on the surface 0.29 eV (31%) too low and the 3 recombinations 0.28 eV (22%) too high. In rev-vdW-DF2, 29 differences between them of over 0.2 eV (0.87 on average) were 58% off, and 86% had the right sign. So rev-vdW-DF2 missed our pass mark (0.2 eV and 25%, with differences under 50% off and 85% right in sign). RPBE met it. Trends between faces are barely tested. No measured case had a halogen, a precursor or a large ligand, or was on Mo or a silicide.", "In all 26 whole reactions that were checked against tabulated enthalpies (of metal halides, carbonyls and RuO₄), all four methods put the way from the gaseous precursor to the film too far uphill, by a mean 1.6 to 1.9 eV a molecule (47% to 57% of the mean size). Their spread doesn't show this error, and how it's shared among the steps is unknown.", "A random 162 steps were searched again on PET-MAD alone, about three times as hard and from another seed. In rev-vdW-DF2 its top was over 0.1 eV lower (about 14% of a typical barrier) in 24, and that much higher in 11. Only 10 of the lower ones were converged saddles that lead to the products, and those were at most 0.5 eV lower.", "As a test of the program alone, VASP made r²SCAN+rVV10 single points on the same structures for 1099 steps of smaller fragments without spin. Its barriers differed from our DFT code's by a mean 0.004 eV (0.6% of their mean size), and by at most 0.03."], "outcome": "The top is a saddle that was converged on DFT's forces, with a negative curvature along its mode. DFT relaxations from its two sides gave the structures before and after it. Those could stop at 0.05 eV/Å, so either may be a shelf and no true minimum.", "top_above_the_reactants_eV": {"rev-vdW-DF2": 0.11, "r²SCAN+rVV10": 0.15, "optB88-vdW": 0.12, "RPBE": 0.08, "range": "0.07 eV, 61% of their mean size (0.04 eV without RPBE)"}, "top_above_the_free_molecule_eV": {"rev-vdW-DF2": -1.35, "r²SCAN+rVV10": -1.47, "optB88-vdW": -1.3, "RPBE": -0.51, "range": "0.96 eV, 83% of their mean size (0.17 eV without RPBE)", "signs": "agree"}, "reaction_energy_eV": {"rev-vdW-DF2": 0.02, "r²SCAN+rVV10": 0.04, "optB88-vdW": 0.05, "RPBE": -0.06, "range": "0.11 eV, of values near zero (0.03 eV without RPBE)", "signs": "differ, but only by RPBE's"}, "rates": {"about": "By transition-state theory, at kT/h over the highest in free energy of the top and the two sides, with no tunnelling, diffusion or count of equivalent paths. Where two fragments meet, a constant is per site, and is to be multiplied by both coverages. The adsorbate's atoms vibrate harmonically on a rigid slab, with imaginary modes and those under 50 cm⁻¹ raised to that, which understates the entropy of what is loosely bound.", "°C": [200, 300, 400], "forward": {"rev-vdW-DF2_zero_point_change_to_the_top_eV": -0.01, "rev-vdW-DF2_prefactor_over_the_top_at_300_°C_per_s": "4.4e+12", "log10_rate_constant_per_s": {"rev-vdW-DF2": [11.6, 11.8, 11.9], "r²SCAN+rVV10": [11.2, 11.5, 11.6], "optB88-vdW": [11.5, 11.7, 11.9], "RPBE": [11.8, 12.0, 12.1], "range": [0.6, 0.5, 0.5], "range_without_RPBE": [0.4, 0.3, 0.3]}}, "backward": {"rev-vdW-DF2_zero_point_change_to_the_top_eV": 0.0, "rev-vdW-DF2_prefactor_over_the_top_at_300_°C_per_s": "2.0e+12", "log10_rate_constant_per_s": {"rev-vdW-DF2": [11.3, 11.5, 11.6], "r²SCAN+rVV10": [11.2, 11.4, 11.5], "optB88-vdW": [11.6, 11.7, 11.8], "RPBE": [10.7, 11.0, 11.2], "range": [0.9, 0.7, 0.6], "range_without_RPBE": [0.4, 0.3, 0.3]}}, "from_the_gas": {"about": "Of an ideal gas that is trapped at every collision, and then either leaves or takes this step, on 15 sites a nm².", "collisions_per_site_and_s_at_10_Pa": [8400.0, 7600.0, 7000.0], "log10_chance_per_collision": {"rev-vdW-DF2": [0.0, 0.0, 0.0], "r²SCAN+rVV10": [0.0, 0.0, 0.0], "optB88-vdW": [0.0, 0.0, 0.0], "RPBE": [-0.5, -1.1, -1.6], "range": [0.5, 1.1, 1.6], "range_without_RPBE": [0.0, 0.0, 0.0]}}}, "in_rev-vdW-DF2": {"apart": {"Al(CH3)2Cl*": "Al to 3 Al and 1 Zr; C to 1 Al; Cl to 1 Al", "Al(CH3)2*": "Al to 3 Al and 1 Zr; C to 1 Al", "Cl*": "Cl to 2 Al"}, "along_the_path": {"before": {"eV_against_the_top_on_the_structures_mesh": -0.09, "parting_Al1–Cl10_Å": 2.43, "bonded": "Al to 3 Al and 1 Zr; C to 1 Al; Cl to 1 Al"}, "top": {"eV_against_the_top_on_the_structures_mesh": 0.0, "parting_Al1–Cl10_Å": 3.08, "bonded": "Al to 3 Al and 1 Zr; C to 1 Al; Cl to 1 Al"}, "after": {"eV_against_the_top_on_the_structures_mesh": -0.11, "parting_Al1–Cl10_Å": 3.72, "bonded": "Al to 3 Al and 1 Zr; C to 1 Al; Cl to 2 Al"}}, "at_the_top": {"bonds_to_the_slab_Å": {"Al1–Al(s)": [2.67, 2.96, 2.98], "Al1–Zr(s)": [2.8], "C6–Al(s)": [2.17], "Cl10–Al(s)": [2.27]}, "own_bonds_Å": {"Al1–C2": 1.97, "Al1–C6": 2.24}, "bader_charge_e": -1.25, "bader_charges_e": {"Al1": 1.12, "C2": -0.7, "C6": -0.91, "Cl10": -0.84}, "work_function_eV": {"clean": 4.21, "with_it": 4.29}, "d_band_centre_of_the_bonded_atoms_when_clean_eV": 1.24, "largest_move_of_a_slab_atom_Å": 0.22, "wavenumbers_cm-1": "62i 56 73 92 104 115 143 167 186 199 247 264 376 517 607 624 635 666 1174 1188 1382 1386 1392 1400 2902 2926 2964 2993 2994 3011", "structure_Å": "Al1 0.00 0.00 1.28; C2 0.48 0.92 2.96; H3 0.20 1.98 2.93; H4 -0.02 0.46 3.82; H5 1.56 0.87 3.12; C6 0.24 -2.08 2.07; H7 0.31 -3.18 2.01; H8 1.10 -1.77 2.69; H9 -0.69 -1.90 2.63; Cl10 -2.95 0.07 2.16; Zr(s) -0.16 0.40 -1.49; Al(s) -2.58 0.89 0.08; Al(s) 2.47 -0.13 -0.35; Al(s) 0.39 -2.26 -0.10"}}, "run_times": ["a search for a fragment's poses with the learned potential PET-MAD (94 atoms): 1,311 s on 16 vCPUs (Intel Xeon).", "a search for a step's saddles with the learned potential PET-MAD (94 atoms): 1,066 s on 16 vCPUs (AMD EPYC).", "rev-vdW-DF2 search for a saddle and its ends in our DFT code, with the learned potential PET-MAD choosing the steps, 2 runs (94 atoms): 314 to 681 s each on 16 vCPUs (AMD EPYC, Intel Xeon).", "rev-vdW-DF2 relaxation of a slab in our DFT code (84 atoms): 34 s on 16 vCPUs (Intel Xeon).", "rev-vdW-DF2 single point on a slab in our DFT code, with a search for lower electronic states, 3 runs (84 to 94 atoms): 63 to 323 s each on 16 vCPUs (AMD EPYC, Intel Xeon).", "r²SCAN+rVV10 single point on a slab in our DFT code, with a search for lower electronic states, 2 runs (84 to 94 atoms): 99 to 126 s each on 16 vCPUs (AMD EPYC).", "optB88-vdW single point on a slab in our DFT code, with a search for lower electronic states, 2 runs (84 to 94 atoms): 50 to 56 s each on 16 vCPUs (AMD EPYC).", "RPBE single point on a slab in our DFT code, with a search for lower electronic states, 2 runs (84 to 94 atoms): 31 to 55 s each on 16 vCPUs (AMD EPYC, Intel Xeon).", "searches for saddles and their ends with a learned potential, and not DFT (94 atoms): 37 s on one shared H100.", "rev-vdW-DF2 force constants of an adsorbate by finite differences in our DFT code, 2 runs (94 atoms): 365 to 520 s each on 16 vCPUs (AMD EPYC)."]}